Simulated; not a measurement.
{"formula": "Cu2FeGeS4", "space_group": "Pmn2_1", "property": "band gap and magnetic moments under pressure", "method": {"name": "r²SCAN, from cells of slightly less and more volume with the shape and atoms relaxed, at 0 K", "program": "dft", "known_error": "In our tests of r²SCAN on nine mostly stiff crystals without moments, the gap's dE/d ln V was on average 1.0 eV from the measured one and its dE/dP 7 meV per GPa, though a soft crystal's error per GPa can be many times that, and those tests say nothing of a magnet's slopes."}, "notes": ["The remaining notes are on the crystal's structure and ground state.", "r²SCAN can choose the wrong magnetic order, or give one to a crystal that really has none."], "caution": "Some of these results are doubtful; see the notes after them.", "values": {"gap_slope_with_pressure_meV_per_GPa": -4.4, "gap_slope_with_log_volume_eV": 0.36, "least_direct_gap_slope_with_log_volume_eV": 0.36, "log_moment_slope_with_log_volume": 0.2, "hydrostatic_bulk_modulus_GPa": 81.0}, "structure": {"cell": {"a": 7.473, "b": 6.416, "c": 6.164}, "sites": [["Cu", "4b", 0.2492, 0.1719, 0], ["Fe", "2a", 0, 0.3385, 0.4906], ["Ge", "2a", 0, 0.6688, 0.993], ["S", "2a", 0, 0.3386, 0.8689], ["S", "2a", 0, 0.6736, 0.3602], ["S", "4b", 0.2541, 0.1636, 0.37]], "relaxed_in": "r²SCAN", "starting_structure": "a calculated one from the Open Quantum Materials Database"}, "ground_state": {"method": "r²SCAN", "program": "dft", "energy_above_hull_meV_per_atom": 9, "band_gap_eV": 0.87, "magnetic_order": "antiferromagnetic"}, "notes_on_the_results": {"notes": ["With 2% less and more volume (steps of 0.02 in ln V), and the shape and atoms relaxed, in the same magnetic order, the pressure changes by +1.69 and −1.55 GPa, which is a bulk modulus of 81.0 GPa. Each 1% of volume changes a by 0.34%, b by 0.37% and c by 0.29%.", "The r²SCAN gap changes by −8 meV when squeezed and by +6 meV when stretched, so dE/d ln V is 0.36 eV and dE/dP is −4.4 meV per GPa.", "The least direct gap changes by −8 meV when squeezed and by +6 meV when stretched, so its dE/d ln V is 0.36 eV and its dE/dP is −4.4 meV per GPa.", "The integral of the spin density's size, which is 0.48 μB per atom, changes by −0.40% when squeezed and by +0.38% when stretched, so d ln m/d ln V is 0.20.", "A slope of under 1 eV in the volume is within the method's error, so even its sign is unsure.", "The remaining notes are on the crystal's structure and ground state.", "The crystal lies 9 meV per atom above another structure of this formula, a measured one (COD 9012061) in space group I-42m.", "Without a U, the gap in r²SCAN of a compound with moments on an open d shell can be several times too narrow."]}, "run_times": {"this_property": ["r²SCAN relaxation in a fixed cell, 7 runs (32 atoms, 75 k-points, spin-polarised): from 79 s (1 step) to 2.6 min (4 steps) on 16 vCPUs, summing to 14 min.", "r²SCAN single point with band energies, 3 runs (32 atoms, 75 k-points, bands at 27 k-points, spin-polarised): 76 s to 1.9 min each on 16 vCPUs (Intel Xeon), summing to 4.6 min.", "Together these used 5.0 vCPU-hours."]}}